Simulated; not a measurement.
{"title": "Diffusion of Rh through TiSi, by Si vacancies", "series": ["Guests in TiSi, on the Si site", "Rh in silicides, on a non-metal's site"], "method": "Plane-wave PAW DFT in our DFT code, in a neutral periodic cell of the ideal crystal, of fixed size, at 0 K, with no zero-point energy or spin–orbit coupling. The learned potential PET-MAD-S 1.6 proposed starting structures, and gives none of the values. r²SCAN relaxed them with quicker settings: a 2×2×2 k-mesh, a smearing of 0.2 eV, coarser grids, larger cores for a host's late metals, and plane waves that fade out around 390 eV. r²SCAN's energies are single points at those structures, on a 6×6×5 mesh (interpolated from a coarser one) with that cutoff at 450 eV and a search for lower electronic and magnetic states, and are extrapolated from a smearing of 0.1 eV to none. PBEsol, RPBE and optB86b-vdW gave single points on the coarse mesh, with spin only where r²SCAN has moments and with those structures stretched to each one's own lattice, and take r²SCAN's correction for the mesh.", "search": "The potential found 25 forms and tried 96 paths between them. r²SCAN then made 20 relaxations, screened the saddles that could matter by single points, and made 9 climbing-image elastic bands, from bent starts. No saddle's vibrations were calculated. The search allows one vacancy, within 5.0 Å of the guest, and at most one host atom on a wrong site, so it leaves out clusters of vacancies. This is diffusion through the perfect lattice, while in a real film grain boundaries are often much faster.", "definitions": "The migration barrier is the highest saddle of the lowest path found on which the guest can travel without end, over the defect's lowest form. The pair has to travel as a whole, so the vacancy must also get round the guest, or leave it and come back. A binding energy is positive where the two attract. The activation energies are the highest saddle over the lone guest on its site, with and without the cost of making the vacancy, and hold at low temperature while few guests are paired. But where a vacancy costs less than the binding energy, most guests on these sites are paired in equilibrium, so the one with equilibrium vacancies counts from the pair, and equals the migration barrier. Clusters aren't allowed for. A guest that prefers another sort of site has to pay that difference too. A removed host atom goes to a reservoir at either of two limits. Each is where the host meets that pure element (hexagonal close-packed Ti; diamond-cubic Si) or, if that comes first, where the other element's vacancies cost nothing. Each method has its own limits, which are named as in r²SCAN. These are outer bounds, which ignore antisites, the host's other compounds and any that the guest would form. A relaxation volume is by how much the defect would swell the crystal at a fixed shape (which the bulk modulus also assumes), and directions are on the conventional cell's three axes.", "known_errors": "Against measurements, the main method's activation energies with equilibrium vacancies, taken at a pure element's chemical potential or midway between the two and not at these records' narrower limits, were 51% off on average (2.25 eV, and at worst 101% too high, for Mo in MoSi₂) for 10 cases in TiC, ZrC, NbC, NiAl, MoSi₂, TiSi₂, CoSi₂ and TiN, and 9 were too high. That misses our mark for the values. The other functionals erred alike. The cell's size and the search's limits explain a part. The rest, which wasn't tested, is probably that real samples are off stoichiometry, and diffuse by clusters of defects or along boundaries. So diffusion in a real film may be many decades faster. The barrier wasn't checked apart from the other terms. In tests, a final mesh 1.6 times as dense moved 9 barriers by 0.01 eV on average (0.4% of their size, and 0.03 eV at most), and 21 vacancies' formation energies by 0.03 eV on average (1.4% of their size, and 0.13 eV at most). Cells of twice the size moved 14 barriers by 0.09 eV on average (3.0% of their size, and 0.39 eV at most), and 12 vacancies' formation energies by 0.07 eV on average (2.3% of their size, and 0.29 eV at most). VASP in our DFT code's place moved 7 barriers by 0.01 eV on average (0.3% of their size, and 0.02 eV at most), and 4 vacancies' formation energies by 0.01 eV on average (0.3% of their size, and 0.02 eV at most). The search can miss a lower path or form. Of 53 routes that a test searched again, twice as hard and with other potentials, 4 ended with a saddle or a resting form over 0.1 eV lower, and 2 with one that much higher, by up to 23% of the barrier. Binding energies are less sure in proportion. The denser mesh moved 7 of them by 0.03 eV on average (9% of their size, and 0.06 eV at most), and the larger cells moved 10 by 0.04 eV (10%, and 0.14 eV at most).", "doubts": ["Some of these results are doubtful; see the notes after them."], "host": {"name": "TiSi", "structure": "FeB type", "space_group": "Pnma (62)", "r²SCAN lattice constants, Å": [6.507, 3.631, 4.99], "r²SCAN bulk modulus, GPa": 155, "supercell": "96 sites, at least 11.91 Å from their images", "formation energy, eV per atom": {"r²SCAN": -0.81, "PBEsol": -0.85, "RPBE": -0.74, "optB86b-vdW": -0.77}, "r²SCAN mean Bader charges, e": {"Ti": 1.26, "Si": -1.26}, "r²SCAN chemical potentials, in eV from the pure elements'": {"Ti-rich": {"Ti": 0.0, "Si": -1.61}, "Si-rich": {"Ti": -1.61, "Si": 0.0}}}, "values": {"migration barrier, eV": {"r²SCAN": 2.25, "PBEsol": 2.13, "RPBE": 2.1, "optB86b-vdW": 2.14}, "vacancy's formation energy, eV": {"against pure Si": {"r²SCAN": 2.82, "PBEsol": 3.01, "RPBE": 2.55, "optB86b-vdW": 2.8}, "Ti-rich": {"r²SCAN": 1.21, "PBEsol": 1.3, "RPBE": 1.07, "optB86b-vdW": 1.25}, "Si-rich": {"r²SCAN": 2.82, "PBEsol": 3.01, "RPBE": 2.55, "optB86b-vdW": 2.8}}, "activation energy with equilibrium vacancies, eV": {"Ti-rich": {"r²SCAN": 3.13, "PBEsol": 3.12, "RPBE": 2.9, "optB86b-vdW": 3.09}, "Si-rich": {"r²SCAN": 4.74, "PBEsol": 4.83, "RPBE": 4.38, "optB86b-vdW": 4.64}}, "binding energy of the lowest pair, eV": {"r²SCAN": 0.32, "PBEsol": 0.31, "RPBE": 0.27, "optB86b-vdW": 0.29}, "activation energy at a fixed concentration of vacancies, eV": {"r²SCAN": 1.93, "PBEsol": 1.82, "RPBE": 1.83, "optB86b-vdW": 1.84}, "r²SCAN binding energy of a pair 4.91 Å apart, partly with the quicker settings, eV": 0.07, "the path's highest hop that moves the guest": {"in which": "the guest moves 2.25 Å", "its top over the lowest pair, eV": {"r²SCAN": 1.75, "PBEsol": 1.61, "RPBE": 1.61, "optB86b-vdW": 1.57}}, "directions": "That barrier is for travel along [0 1 0] or any equivalent. A vacancy that goes further than 5.0 Å from the guest wasn't tried, and might open more directions at that barrier.", "migration barrier in all three dimensions (an upper bound), eV": {"r²SCAN": 3.04, "PBEsol": 2.9, "RPBE": 2.76, "optB86b-vdW": 2.8}, "agreement": "r²SCAN, PBEsol, RPBE and optB86b-vdW put the migration barrier from 2.10 to 2.25 eV, a spread of 7% of r²SCAN's value."}, "rates": {"about": "Each is log₁₀ of a rate in s⁻¹, as ν exp(−E/kT) with that functional's energy. ν is 6.1 THz, the frequency in a sine-shaped well of the limiting hop's r²SCAN height, length and mass. That leaves out the entropy and the number of equivalent hops, which can add two or more decades, and an error of 0.1 eV is 0.75 decades at 400 °C.", "one pair's passages over the highest saddle": {"100 °C": {"r²SCAN": -17.6, "PBEsol": -16.0, "RPBE": -15.6, "optB86b-vdW": -16.0}, "400 °C": {"r²SCAN": -4.1, "PBEsol": -3.2, "RPBE": -2.9, "optB86b-vdW": -3.2}, "800 °C": {"r²SCAN": 2.2, "PBEsol": 2.8, "RPBE": 2.9, "optB86b-vdW": 2.8}}}, "the lowest form, in r²SCAN": {"form": "The guest is on a site of Si, 0.07 Å from its centre. Empty site: Si (3.3 Å from the guest).", "guest's nearest atoms' distances, Å": {"Si": [2.4, 2.4], "Ti": [2.46, 2.54, 2.54, 2.61, 2.61, 2.78, 2.86]}, "guest's Bader charge, e": -1.93, "guest's Bader volume, Å³": 22.5, "guest's moment, μB": 0.0, "relaxation volume, Å³": 1.4, "atoms around the guest (x y z from it, Å)": "Si -0.62 1.80 1.46; Si -0.62 -1.80 1.46; Ti 0.77 0.00 -2.34; Ti 1.76 -1.84 0.12; Ti 1.76 1.84 0.12; Ti -1.50 -1.83 -1.11; Ti -1.50 1.83 -1.11; Ti 0.80 0.00 2.66; Ti -2.49 0.00 1.42; Si -3.30 0.00 -1.02"}, "the highest saddle, in r²SCAN": {"on a hop in which": "an atom of Si moves 2.05 Å", "that atom's nearest atoms' distances, Å": {"Rh": [2.38], "Ti": [2.5, 2.5, 2.51], "Si": [2.65, 2.67]}, "guest's nearest atoms' distances, Å": {"Si": [2.38, 2.38, 2.4, 2.55, 2.57], "Ti": [2.46, 3.04]}, "guest's Bader charge, e": -1.23, "guest's Bader volume, Å³": 20.0, "guest's moment, μB": 0.01, "relaxation volume, Å³": 0.2, "atoms around the guest (x y z from it, Å)": "Si -1.52 -1.83 -0.05; Si 1.49 -0.93 1.61; Si -1.52 1.85 -0.05; Ti 1.32 0.03 -2.08; Si -2.03 0.01 -1.55; Si 1.69 1.64 1.01; Ti -0.63 1.81 2.36; Ti -0.72 -1.85 2.39; Ti -2.93 0.01 1.09; Ti -0.63 -1.86 -2.65; Ti -0.65 1.89 -2.67"}, "path": {"about": "Energies here are r²SCAN's with the quicker settings, over form A, which is the lowest with the final ones. These hops can be repeated without end, and each round advances the guest by 3.63 Å along [0 1 0] on average.", "forms": {"A": {"energy, eV": 0.0, "form": "The guest is on a site of Si, 0.07 Å from its centre. Empty site: Si (3.3 Å from the guest)."}, "B": {"energy, eV": 0.15, "form": "The guest is on a site of Si, 0.21 Å from its centre. Empty site: Si (3.9 Å from the guest)."}, "C": {"energy, eV": 0.16, "form": "The guest is on a site of Si, 0.09 Å from its centre. Empty site: Si (4.9 Å from the guest)."}, "D": {"energy, eV": 0.98, "form": "The guest is on a site of Si, 0.48 Å from its centre. Empty or shared sites: Ti (2.2 Å from the guest), Si (3.7 Å from the guest). An atom of Ti (3.0 Å from the guest) lies off the sites, 2.65 Å from an atom of Ti."}, "E": {"energy, eV": 1.31, "form": "The guest is on a site of Ti, 0.4 Å from its centre. Empty or shared site: Si (2.7 Å from the guest). An atom of Ti (2.5 Å from the guest) stands on a site of Si."}, "F": {"energy, eV": 1.71, "form": "The guest is on a site of Ti, 0.3 Å from its centre. Empty or shared site: Si (2.6 Å from the guest). An atom of Ti (2.5 Å from the guest) stands on a site of Si."}}, "hops": [{"from": "B", "to": "C", "in which": "an atom of Si moves 2.11 Å", "top, eV": 0.94}, {"from": "C", "to": "B", "in which": "an atom of Si moves 2.11 Å", "top, eV": 0.94}, {"from": "B", "to": "D", "in which": "an atom of Ti moves 1.71 Å", "top, eV": 1.03}, {"from": "D", "to": "E", "in which": "the guest moves 2.25 Å", "top, eV": 1.7}, {"from": "E", "to": "F", "in which": "an atom of Si moves 2.05 Å", "top, eV": 2.23}, {"from": "F", "to": "E", "in which": "an atom of Si moves 2.05 Å", "top, eV": 2.23}, {"from": "E", "to": "D", "in which": "the guest moves 2.25 Å", "top, eV": 1.7}, {"from": "D", "to": "B", "in which": "an atom of Ti moves 1.71 Å", "top, eV": 1.03}]}, "notes_on_the_results": {"doubts": ["A host atom's hop limits the path, and atoms can take wrong sites well under its top. Cycles with two host atoms on wrong sites weren't tried, so the barrier is an upper bound."]}, "run_times": ["r²SCAN relaxation of the perfect supercell, in our DFT code (96 atoms): 67 s on 16 vCPUs (AMD EPYC).", "r²SCAN single points at the full cutoff, on the fine mesh with a search for lower electronic states, and on the coarse mesh, in our DFT code, 9 runs (95 to 96 atoms): 22 to 58 s each on one H100.", "single points in PBEsol, RPBE, optB86b-vdW, in our DFT code, 4 runs (95 to 96 atoms): 12 to 103 s each on one H100.", "relaxations of a reference crystal or molecule in each functional, in our DFT code, 8 runs (1 to 8 atoms): 6 to 63 s each on 8 vCPUs (AMD EPYC).", "a search for forms and paths with the learned potential PET-MAD-S 1.6, which only proposes structures (95 atoms): 646 s on 8 vCPUs (Intel Xeon).", "a stretch of the search for the lowest path, which is many r²SCAN relaxations and elastic bands, in our DFT code (95 atoms): 536 s on one H100.", "a search for single sites' forms with the learned potential PET-MAD-S 1.6, which only proposes structures, 2 runs (95 to 96 atoms): 84 to 282 s each on 4 vCPUs (AMD EPYC, Intel Xeon).", "r²SCAN relaxations of one site, in our DFT code, 2 runs (95 to 96 atoms): 70 to 162 s each on 8 vCPUs (AMD EPYC, AMD EPYC 9755)."]}